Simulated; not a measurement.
{"formula": "Ga4Sb3As", "space_group": "I-42m", "property": "point defect", "of": {"defect": "Sb on Ga's site"}, "method": {"name": "HSE06 supercell at one k-point, with the atoms held where r²SCAN+rVV10 left them after a search in PBEsol, and corrected for its size", "program": "VASP 6.6.1, with our DFT code for the band gap and the permittivities, our DFT code for the step to the valence-band top, and pydefect 0.10.1 for the correction", "known_error": "This sort of defect wasn't checked systematically, but donors' levels deeper than 0.1 eV were 0.3 eV from measured ones on average, and anion vacancies' 0.5 eV. Any check of this hybrid's levels against measurement, here or in the notes, used r²SCAN's step from the supercell's highest filled level to the valence-band top. None was repeated with the hybrid's own step, which is used here. That step is calculated in our DFT code, and is taken to be the same in VASP."}, "notes": ["Charges from +2 to −4 were calculated, in a supercell of 48 atoms whose images lie 11.2 Å apart. There, at one mean-value k-point, away from Γ, VASP relaxed 24 defect structures with PBEsol, and then, with r²SCAN+rVV10, the best at each charge that the defect held. A relaxation stops, often at its first step in the second functional, once it is predicted to gain under 4 meV more in the first or 8 meV in the second, and that gain is counted. One that runs out of steps may have up to 50 meV left. The size correction (after Kumagai and Oba) uses a static permittivity of 14.6, from our DFT code's perturbation theory with r²SCAN. That functional gives this crystal a direct gap of only 0.52 eV, so the permittivity is a rough one, from a coarse k-mesh that avoids the points of high symmetry.", "Only the nearest neighbours are listed, so longer bonds may be left out.", "The remaining notes are on the crystal's structure and ground state.", "Without spin–orbit coupling, a narrow gap in r²SCAN+rVV10 of a compound of Sb, Te, Hg or Tl can be too wide as well as too narrow.", "With spin–orbit coupling a gap in r²SCAN+rVV10 is usually too narrow, so it needn't be nearer the real one than the gap without."], "structure": {"cell": {"a": 5.991, "c": 11.97}, "sites": [["Ga", "8i", 0.2371, 0.2371, 0.3794], ["Sb", "2a", 0, 0, 0], ["Sb", "4d", 0, 0.5, 0.25], ["As", "2b", 0, 0, 0.5]], "relaxed_in": "r²SCAN+rVV10", "starting_structure": "a calculated one from the Open Quantum Materials Database"}, "values": {"host_band_gap_eV": 0.87, "stable_charges": [2, 1, 0], "transition_levels": [{"charges": "+2/+1", "above_valence_band_eV": 0.43, "below_conduction_band_eV": 0.45}, {"charges": "+1/0", "above_valence_band_eV": 0.78, "below_conduction_band_eV": 0.1}]}, "ground_state": {"method": "r²SCAN+rVV10", "program": "our DFT code", "energy_above_hull_meV_per_atom": 15, "magnetic_order": "none"}, "notes_on_the_results": {"notes": ["VASP then ran HSE06 on five of the defect's structures and on the perfect cell, with the atoms held. Those are the states that were stable in r²SCAN or might become so, and the hybrid hasn't tested any other charge. The valence-band top is the perfect cell's highest level, moved by HSE06's own step from its k-point to the true top, and the gap of 0.9 eV is HSE06's by our DFT code. These values leave out spin–orbit coupling, which narrows the ground state's gap by 0.19 eV. The step from the perfect cell's highest filled level to the valence-band top is 0.24 eV, by two HSE06 runs in our DFT code on r²SCAN+rVV10's structures: the perfect supercell at its one k-point, and the crystal's own cell on a k-mesh. Having only one k-point shifts that level, usually downwards through the exact exchange, and counting the step from it cancels that error.", "As the Fermi level rises through the gap, the defect's charge goes from +2 to +1, then 0. (+2/+1) lies 0.43 eV above the valence-band top and 0.45 eV below the conduction-band bottom. (+1/0) lies 0.78 eV above the valence-band top and 0.10 eV below the conduction-band bottom. No negative state was found to be stable in the gap (though the crossing (0/−1) lies only 0.45 eV inside the conduction band).", "Counting from the valence-band top, the study from r²SCAN+rVV10's energies, in the same gap, has (+2/+1) at 0.28 eV; (+1/0) at 0.63 eV.", "At a charge of +2, it has 1 As at 2.65 Å and 3 Sb at 2.81 to 2.84 Å, where Ga had 1 As at 2.47 Å and 3 Sb at 2.63 to 2.65 Å. At a charge of +1, with one unpaired electron and 79% of the atoms' spin on one As and four Sb, it has 1 As at 2.75 Å and 3 Sb at 2.86 Å, where Ga had 1 As at 2.47 Å and 3 Sb at 2.63 to 2.65 Å. At a charge of 0, it has 3 Sb at 2.88 Å and 1 As at 3.18 Å, where Ga had 1 As at 2.47 Å and 3 Sb at 2.63 to 2.65 Å, and lies 0.3 Å off the site, and one As atom has moved 1.0 Å away from the defect's site."]}, "run_times": {"this_property": ["Our DFT code, r²SCAN single point, 2 runs (8 atoms): 8 s (75 k-points) and 8 s (200 k-points) on 4 vCPUs (Intel Xeon 6975P-C).", "Our DFT code, r²SCAN single point with band energies, 3 runs (8 atoms): from 7 s (147 k-points, bands at 3 k-points) to 19 s (147 k-points, bands at 70 k-points) on 4 vCPUs, summing to 34 s.", "Our DFT code, HSE06 single point with band energies (8 atoms, 75 k-points, bands at 1 k-point): 43 s on 16 vCPUs (AMD EPYC).", "Our DFT code, r²SCAN DFPT permittivity and Born charges with their ground state (8 atoms, 75 k-points): 12 min on 4 vCPUs (AMD EPYC).", "Our DFT code, r²SCAN DFPT Γ-point phonons with their ground state (8 atoms, 75 k-points): 5.8 min on 16 vCPUs (AMD EPYC).", "pydefect, finite-size charge corrections, 36 runs: 2 to 3 s each on 4 vCPUs (AMD EPYC), summing to 79 s.", "Our DFT code, HSE06 single point of the perfect supercell for the step to the valence-band top (48 atoms, 1 k-point): 10 s on 16 vCPUs (Intel Xeon).", "Our DFT code, HSE06 single point with band edges for the step to the valence-band top (8 atoms, 125 k-points): 8 s on 16 vCPUs (Intel Xeon).", "Its runs, timed or not, include those on the perfect crystal, and the semilocal search for the defect's structures."]}}